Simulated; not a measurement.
{"formula": "Ba2Au4InBi3", "space_group": "P-4m2", "property": "band gap", "method": {"name": "HSE06, without phonons or spin–orbit coupling, but for the values that name the coupling", "program": "dft", "known_error": "In our tests HSE06 closed several narrow gaps, of up to 0.3 eV, and an optical one of 0.75 eV. A zero can also be false where the real crystal has a lower symmetry."}, "structure": {"cell": {"a": 4.951, "c": 11.356}, "sites": [["Ba", "2g", 0, 0.5, 0.2371], ["Au", "1a", 0, 0, 0], ["Au", "1b", 0.5, 0.5, 0], ["Au", "2g", 0, 0.5, 0.6248], ["In", "1c", 0.5, 0.5, 0.5], ["Bi", "1d", 0, 0, 0.5], ["Bi", "2g", 0, 0.5, 0.8701]], "relaxed_in": "r²SCAN+rVV10", "starting_structure": "a calculated one from the Alexandria database"}, "values": {"band_gap_eV": 0.0, "band_gap_with_spin_orbit_eV": 0.0}, "ground_state": {"method": "r²SCAN+rVV10", "program": "dft", "energy_above_hull_meV_per_atom": 42, "band_gap_eV": 0.0, "band_gap_with_spin_orbit_eV": 0.0, "magnetic_order": "none"}, "notes_on_the_results": {"notes": ["When HSE06 is made self-consistent with spin–orbit coupling, there is still no gap."]}, "run_times": {"this_property": ["HSE06 single point with band energies (10 atoms, 64 k-points, bands at 3 k-points): 59 s on 16 vCPUs (AMD EPYC).", "r²SCAN+SOC single point with band energies (10 atoms, 100 k-points, with a search for the band edges over many further k-points): 21 s on 16 vCPUs (AMD EPYC).", "HSE06+SOC single point with band energies (10 atoms, 64 k-points, bands at 2 k-points): 4.3 min on 32 vCPUs (AMD EPYC).", "r²SCAN single point, 2 runs (10 atoms): 8 s (32 k-points) and 32 s (294 k-points) on 4 vCPUs (Intel Xeon).", "r²SCAN single point with band energies (10 atoms, 192 k-points, bands at 102 k-points): 21 s on 16 vCPUs (AMD EPYC).", "Together these used 2.8 vCPU-hours."]}}